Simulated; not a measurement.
{"formula": "InCrWO6", "space_group": "P-31c", "property": "refractive index and optical absorption", "method": {"name": "r²SCAN+U by independent particles, moved to HSE06's gap, without excitons, local fields, phonons or spin–orbit coupling", "program": "dft", "known_error": "We have no test on magnets, and in our tests on 54 other crystals with direct gaps over 1.2 eV, it missed the refractive index measured below the gap by 3% on average."}, "notes": ["In a magnet one shift for all transitions is crude, and those within an ion's own shell, which colour many such crystals, are missing. If p, d or f levels of W form a band edge, spin–orbit coupling mixes them, which can brighten a weak or forbidden transition, though not one that parity forbids, and can shrink the spread between polarisations.", "The onsets share the error of HSE06's gap. In our tests on 44 magnetic insulators of 3d metals, HSE06 missed the measured gap, mostly an edge of absorption, by 0.7 eV on average, and was usually too wide.", "The remaining notes are on the crystal's structure and ground state.", "In our tests on oxides, the gap in r²SCAN with a U missed measured ones by 0.5 eV on average, and was about as often too wide as too narrow.", "r²SCAN+U can choose the wrong magnetic order, or give one to a crystal that really has none."], "values": {"refractive_index_at_long_wavelengths": 2.21, "electronic_permittivity": 4.9, "refractive_index_at_589_nm": 2.29, "refractive_index_at_589_nm_by_polarisation": {"across c": 2.34, "along c": 2.21}, "birefringence_at_long_wavelengths": 0.121, "birefringence_at_589_nm": 0.132, "abbe_number": 20, "onset_of_direct_absorption_at_1_per_μm_eV": 3.29, "onset_above_band_gap_eV": 0.14, "onset_of_direct_absorption_at_10_per_μm_eV": 4.05, "direct_absorption_at_589_nm_per_μm": 0, "efficiency_of_an_ideal_solar_cell_0.5_μm_thick_by_direct_absorption_percent": 2.2}, "structure": {"cell": {"a": 5.061, "c": 9.218}, "sites": [["In", "2b", 0, 0, 0], ["Cr", "2c", "1/3", "2/3", 0.25], ["W", "2d", "2/3", "1/3", 0.25], ["O", "12i", 0.0097, 0.358, 0.6356]], "relaxed_in": "r²SCAN+U (U = 1 eV on Cr and 3 eV on W)", "starting_structure": "a calculated one from the Alexandria database"}, "ground_state": {"method": "r²SCAN+U", "program": "dft", "energy_above_hull_meV_per_atom": 10, "magnetic_order": "antiferromagnetic"}, "notes_on_the_results": {"notes": ["Every transition is moved up by 1.06 eV, which makes the least direct gap 3.18 eV, as in HSE06. The band gap in HSE06 is 3.15 eV, and without phonons nothing is absorbed between the two.", "The transition across r²SCAN+U's least direct gap, at H, is weak: its Kane energy 2|p|²/m is 0.06 eV, as a mean over polarisations (0.09 across c and 0.00 along c). The first transition at that point whose mean Kane energy is 1 eV or more lies 2.47 eV higher.", "Some polarisation reaches 1 per μm at 3.24 eV, and at 3.47 eV all of them do, a spread of 0.22 eV. By axis, it is first reached at 3.24 eV across c and 3.47 eV along c.", "Up to 10 eV, the mean ε₂, smoothed, has peaks of 2.2 at 4.2 eV, 7.0 at 5.8 eV and 6.1 at 7.2 eV.", "Sunlight (AM1.5G) offers 1.2 mA/cm² above the band gap of 3.15 eV, of which a film 500 nm thick on a mirror, with no reflection at its front, absorbs 0.9. With only the radiative loss of a perfect absorber with that gap, a film's efficiency would be 2.2%."]}, "run_times": {"this_property": ["HSE06 single point with band energies (18 atoms, 48 k-points, bands at 5 k-points, spin-polarised): 73 s on 16 vCPUs (AMD EPYC).", "r²SCAN+U single point with independent-particle optics, 2 runs (18 atoms, 256 k-points, spin-polarised): 32 s (1 k-point for the optics, 45 empty bands) and 7.7 min (68 empty bands) on 16 vCPUs (AMD EPYC).", "Together these used 2.5 vCPU-hours."]}}